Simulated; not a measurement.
{"formula": "Cs2NaNiBr6", "space_group": "P-3m1", "property": "plasma frequency and Fermi velocity", "method": {"name": "r²SCAN+U+rVV10 (U = 2.4 eV on Ni)", "program": "The DFT code and BoltzTraP2 26.3.1", "known_error": "In our tests on 28 metals, its plasma frequencies missed the measured ones by 13% in the median and were mostly too high, most of all in the magnets Fe and FeSn, at 1.7 and 2.6 times the measured."}, "notes": ["BoltzTraP2 interpolated the bands from 238 irreducible k-points. The sums over the Fermi surface are at 300 K, without spin–orbit coupling. The plasma frequency is Drude's, unscreened. All electrons are taken to have one mean free path λ, which isn't calculated. Correlations that make electrons heavier are left out.", "These figures depend on the U, and this method can leave a real Mott insulator metallic.", "These are the figures of the magnetic order that is given, and can change much with that order.", "The remaining notes are on the crystal's structure and ground state.", "r²SCAN+U+rVV10 can choose the wrong magnetic order, or give one to a crystal that really has none."], "caution": "Some of these results are doubtful; see the notes after them.", "structure": {"cell": {"a": 7.36, "c": 6.681}, "sites": [["Cs", "2d", "1/3", "2/3", 0.2505], ["Na", "1a", 0, 0, 0], ["Ni", "1b", 0, 0, 0.5], ["Br", "6i", 0.1641, 0.8359, 0.715]], "relaxed_in": "r²SCAN+U+rVV10 (U = 2.4 eV on Ni)", "starting_structure": "a calculated one from the Alexandria database"}, "values": {"plasma_frequency_eV": 1.09, "rms_fermi_velocity_1e5_m_per_s": 2.53, "resistivity_times_mean_free_path_1e-16_ohm_m2": 108, "lowest_plasma_frequency_eV": 0.1, "highest_plasma_frequency_eV": 1.33, "resistivity_times_mean_free_path_along_best_axis_1e-16_ohm_m2": 72.6, "resistivity_times_mean_free_path_along_worst_axis_1e-16_ohm_m2": null, "spin_polarisation_of_current_percent": 100}, "ground_state": {"method": "r²SCAN+U+rVV10", "program": "dft", "energy_above_hull_meV_per_atom": 73, "magnetic_order": "ferromagnetic", "kind_of_order_is_decided_in_this_method": false}, "notes_on_the_results": {"notes": ["The plasma frequency is 1.33 eV in the ab plane and 0.10 along c, with a root mean square of 1.09.", "The resistivity times λ is 72.6 × 10⁻¹⁶ Ω m² in the ab plane and 8600 along c, with a harmonic mean of 108. A product of over 999 isn't given as a value, since it is only rough, and the k-mesh's noise can make it far too low.", "The mean plasma frequency is 1.09 eV for the majority spin and 0.03 eV for the minority spin, which add in squares. In these sums the two spins have 0.22 and 0.00 states per eV and atom. With one relaxation time, the current's spin polarisation is 100%, in favour of the majority spin.", "A plasma frequency under 0.2 eV may be mostly the k-mesh's noise.", "In this method it has few carriers, whose number rests on a slight overlap of the bands, so these figures are only rough.", "The remaining notes are on the crystal's structure and ground state.", "The magnetic order is undecided, since the lowest states are too close to rank with confidence.", "The crystal comes out as a metal with its U, which suits insulators: a U favours moments, and an order of charges or orbitals that would open a gap can be missed."]}, "run_times": {"this_property": ["r²SCAN+U+rVV10 single point with band energies, 5 runs (10 atoms, 384 k-points, spin-polarised): from 15 s (bands at 42 k-points) to 61 s (bands at 320 k-points) on 16 vCPUs (Intel Xeon), summing to 3.2 min.", "BoltzTraP2, band interpolation and Boltzmann transport, 3 runs (10 atoms, 12 bands): from 3 s (42 irreducible k-points) to 3 s (238 irreducible k-points) on 4 vCPUs (AMD EPYC), summing to 9 s.", "Together these used 51 vCPU-minutes."]}}